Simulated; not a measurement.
{"material": "amorphous SiO₂/largely crystalline HfO₂ with an oxide layer of 75% B and 25% Ti", "family": "dipole layers between amorphous silica and largely crystalline hafnia", "design": {"dopant": "B", "codopant": "Ti", "share": 25}, "added_cations_1e14_per_cm2": {"B": 5.44, "Ti": 1.81}, "method": "Learned potentials made this structure. NEP89 quenched the two films, and PET-MAD relaxed them, and then, with every mass set to 25 u, melted the middle of the stack at 5000 K, held it at 3200 K for 4.5 ps, cooled it to 1400 K in 9 ps and then to 100 K, and relaxed it. r²SCAN at 500 eV (PAW, Γ point, dipole correction) then relaxed it for up to 12 steps, towards 0.12 eV/Å. Atoms tagged 0 stayed where the potentials put them, and those tagged 2 moved as one body. The undoped stacks' and crystalline oxides' values were calculated beforehand in the DFT code, with the same PAW files. A threshold shift is the vacuum step of a blank, which is the same stack with a layer of HfO₂, less this stack's.", "check_against_measurements": "This method missed its check: for six elements, differences between mean shifts were 0.32 V off, where 0.25 was allowed and predicting no change gives 0.44. That supports a large change's direction, and not its size. The other quantities are unchecked. No measured shift was compared for B. Measured with Ti alone, in other stacks: about +0.25 V for 1 nm of its oxide (Maeng et al., Applied Physics Letters 96, 082905, 2010).", "limits": "There is no silicon channel, gate metal or fixed charge, and the layer was put at the interface by hand. The potentials have no explicit long-range electrostatics. PET-MAD's energies favour large dipoles more than r²SCAN's do, so it probably exaggerates differences between layers. The slab's free faces can set its gap. The melt's height is fixed by an assumed volume for each oxide, which the added thickness mostly repeats.", "note": "This is one small glass. Its step scatters from glass to glass by 0.6 to 1.2 V, depending on the layer, so only the mean of many is a prediction. A state's shares are as the DFT code divides it among the atoms, and another division would give other shares.", "zero_of_the_shifts": "The blank only adds HfO₂ to HfO₂, which should shift nothing, yet its vacuum step lies 0.26 ± 0.05 V from that of the stack with no layer, for an unknown cause. So the zero of these shifts is unsure by about that much, and those from the blank were mostly more negative than the measured ones. This layer's mean shift is negative from the blank and positive from the stack with no layer, so the calculation doesn't show which way it moves a threshold.", "threshold_shift_of_all_cells_V": {"mean": -0.088, "standard_error": 0.072, "cells": 128, "mean_from_the_stack_with_no_layer": 0.177}, "r2SCAN": {"vacuum_step_hafnia_less_silica_eV": -1.588, "slab_gap_eV": 3.683, "highest_filled_state_shares": {"O": 0.94, "Si": 0.0, "Hf": 0.03, "B": 0.02, "Ti": 0.01}, "lowest_empty_state_shares": {"O": 0.2, "Si": 0.0, "Hf": 0.04, "B": 0.01, "Ti": 0.75}, "threshold_shift_V": 0.299, "largest_force_left_eV_per_angstrom": 0.116, "dopants": {"B": {"effective_coordination_number": 2.96, "oxygen_bond_angstrom": 1.368, "share_of_its_oxygens_on_Si": 0.47, "share_of_its_oxygens_on_Hf": 0.35}, "Ti": {"effective_coordination_number": 4.41, "oxygen_bond_angstrom": 1.884, "share_of_its_oxygens_on_Si": 0.0, "share_of_its_oxygens_on_Hf": 0.8}}, "Si_O_Si_bridges": 44, "oxygens_on_one_Si": 8, "O_O_bonds": 0}, "structure_from_the_learned_potentials": {"cell_angstrom": [10.5, 10.5, 29.0], "elements": "O O O Si O Si Si Si Si O O O Si O O Si O O Si O Si O O Si O Si O Si O Si O O O O O Si O O Si O Si O O O O O O Si O O O O O O O Si O Si Si Si Si O Si O O O O O Si O O O O Hf O Hf Hf O O O O O O O O O Hf Hf O O O Hf O Hf O O O O Hf O Hf O O O Hf O Hf Hf O O O O Hf Hf Hf O Hf Hf O Hf O O O Hf Hf Hf O O O Hf O Hf O O O O O O O O Hf O O O B O O O Ti O B O O B B O Ti O B B O O O O O", "tags": "101001111001011111000011000010001111110101010010000100011110101101010100221221221222211121211122222122112111212212211112111122121221112121111222111111111111111111111", "positions_angstrom": [[3.245, 5.654, 9.848], [8.64, 5.703, 7.709], [2.099, 9.812, 9.346], [5.654, 4.928, 6.899], [6.681, 10.021, 9.008], [6.174, 1.069, 9.313], [0.888, 4.742, 12.199], [2.142, 7.47, 12.366], [1.836, 4.956, 9.382], [6.353, 4.644, 8.345], [8.553, 8.902, 7.59], [1.181, 3.438, 13.076], [1.719, 0.686, 8.69], [4.264, 2.504, 17.528], [7.558, 6.126, 11.916], [9.502, 9.999, 11.832], [4.809, 1.266, 10.194], [9.955, 2.397, 11.302], [2.967, 1.622, 6.121], [2.766, 3.223, 5.81], [8.082, 9.222, 9.088], [2.188, 3.916, 8.178], [7.514, 7.731, 9.708], [0.943, 1.65, 11.25], [8.873, 7.211, 5.562], [7.969, 4.474, 8.556], [9.904, 9.843, 5.55], [2.728, 4.519, 6.763], [9.855, 5.206, 12.307], [0.227, 0.651, 6.091], [0.451, 7.987, 6.931], [4.494, 1.259, 5.627], [7.834, 3.394, 12.228], [9.162, 9.681, 10.231], [8.49, 4.569, 10.05], [2.771, 8.377, 9.589], [1.147, 1.768, 9.669], [6.151, 8.248, 11.88], [8.563, 2.838, 6.168], [2.558, 1.876, 11.618], [8.208, 5.837, 6.138], [7.404, 1.818, 10.126], [2.876, 1.287, 7.715], [4.896, 2.154, 12.656], [8.455, 3.114, 7.782], [5.592, 3.574, 6.034], [1.913, 5.891, 12.649], [9.53, 8.482, 6.377], [0.432, 0.506, 7.706], [6.58, 5.996, 6.091], [1.726, 0.815, 5.428], [1.84, 7.738, 10.782], [4.114, 5.325, 7.025], [0.811, 6.047, 8.717], [7.326, 1.817, 5.752], [6.667, 7.048, 10.922], [4.784, 10.274, 12.693], [4.099, 2.301, 11.252], [4.672, 8.868, 11.898], [1.43, 6.865, 7.465], [8.361, 2.047, 11.458], [1.761, 5.754, 6.314], [8.424, 4.812, 11.659], [1.18, 4.291, 10.672], [8.563, 4.352, 5.482], [3.644, 7.92, 12.716], [5.712, 1.647, 7.866], [4.183, 8.768, 10.318], [5.797, 2.002, 6.295], [9.413, 8.778, 12.922], [2.737, 7.598, 8.096], [9.898, 2.016, 5.787], [8.165, 3.026, 21.758], [9.639, 10.025, 23.143], [3.708, 6.432, 17.851], [9.64, 3.025, 23.143], [1.801, 8.275, 22.04], [6.789, 8.332, 19.932], [0.434, 4.773, 23.51], [2.914, 6.525, 21.755], [6.836, 1.21, 19.846], [5.635, 6.527, 21.561], [8.493, 1.276, 23.571], [3.242, 4.775, 23.569], [8.163, 6.528, 21.759], [6.995, 3.048, 17.959], [5.498, 2.911, 19.379], [2.743, 8.21, 18.12], [0.434, 8.276, 23.513], [2.367, 2.709, 14.933], [5.634, 10.025, 21.562], [5.427, 9.969, 19.444], [4.296, 4.17, 15.774], [0.145, 6.564, 19.454], [0.388, 3.024, 21.555], [5.682, 1.275, 23.518], [2.916, 3.025, 21.754], [8.494, 8.277, 23.572], [4.388, 3.024, 23.145], [4.272, 1.226, 19.711], [7.052, 1.276, 22.047], [3.241, 1.276, 23.568], [4.275, 4.513, 19.208], [9.238, 9.906, 17.907], [7.053, 4.776, 22.045], [10.065, 7.31, 14.824], [5.201, 6.375, 19.396], [0.117, 10.037, 19.442], [0.385, 10.024, 21.556], [6.745, 4.779, 19.884], [0.386, 6.526, 21.556], [8.495, 4.778, 23.57], [8.008, 8.306, 18.34], [7.05, 8.277, 22.048], [1.804, 4.774, 22.04], [1.522, 1.318, 19.953], [3.14, 4.546, 17.312], [2.793, 1.223, 18.296], [9.279, 4.52, 16.416], [4.385, 10.025, 23.146], [1.519, 8.184, 19.916], [3.027, 0.704, 16.16], [4.271, 8.219, 19.572], [7.901, 4.9, 18.102], [1.802, 1.276, 22.039], [9.639, 6.526, 23.142], [9.461, 8.237, 19.764], [5.683, 4.775, 23.515], [1.016, 7.114, 17.689], [4.386, 6.524, 23.145], [5.638, 3.024, 21.561], [8.08, 1.155, 18.079], [6.643, 6.551, 17.974], [9.097, 2.143, 16.671], [3.241, 8.275, 23.567], [4.1, 10.001, 17.797], [0.434, 1.276, 23.51], [5.186, 1.137, 14.686], [10.489, 3.028, 15.01], [9.582, 1.47, 19.375], [0.406, 3.131, 19.489], [2.913, 10.026, 21.755], [8.162, 10.026, 21.758], [5.682, 8.275, 23.52], [3.469, 9.958, 16.486], [5.443, 6.03, 10.518], [1.506, 5.226, 16.157], [1.569, 10.044, 18.123], [4.048, 2.337, 15.55], [3.082, 8.744, 16.139], [1.198, 3.085, 14.406], [0.5, 0.185, 11.852], [1.73, 3.007, 17.963], [4.402, 5.156, 10.39], [10.346, 8.097, 13.713], [9.14, 6.646, 17.715], [0.047, 6.206, 16.258], [4.403, 3.829, 10.77], [4.984, 0.968, 13.344], [9.629, 3.204, 16.037], [9.491, 4.632, 19.282], [8.373, 0.621, 12.258], [6.772, 9.973, 17.897], [1.442, 4.897, 19.908], [1.149, 8.254, 13.346]]}, "structure_after_r2SCAN": {"cell_angstrom": [10.5, 10.5, 29.0], "elements": "O O O Si O Si Si Si Si O O O Si O O Si O O Si O Si O O Si O Si O Si O Si O O O O O Si O O Si O Si O O O O O O Si O O O O O O O Si O Si Si Si Si O Si O O O O O Si O O O O Hf O Hf Hf O O O O O O O O O Hf Hf O O O Hf O Hf O O O O Hf O Hf O O O Hf O Hf Hf O O O O Hf Hf Hf O Hf Hf O Hf O O O Hf Hf Hf O O O Hf O Hf O O O O O O O O Hf O O O B O O O Ti O B O O B B O Ti O B B O O O O O", "tags": "101001111001011111000011000010001111110101010010000100011110101101010100221221221222211121211122222122112111212212211112111122121221112121111222111111111111111111111", "positions_angstrom": [[3.24, 5.617, 9.867], [8.64, 5.703, 7.709], [2.078, 9.807, 9.358], [5.654, 4.928, 6.899], [6.681, 10.021, 9.008], [6.153, 1.063, 9.306], [0.855, 4.691, 12.18], [2.042, 7.396, 12.342], [1.829, 4.946, 9.38], [6.353, 4.644, 8.345], [8.553, 8.902, 7.59], [1.011, 3.34, 13.046], [1.719, 0.686, 8.69], [3.648, 2.324, 17.241], [7.535, 6.128, 11.936], [9.459, 10.069, 11.757], [4.789, 1.247, 10.198], [9.908, 2.399, 11.195], [2.967, 1.622, 6.121], [2.766, 3.223, 5.81], [8.082, 9.222, 9.088], [2.188, 3.916, 8.178], [7.517, 7.76, 9.764], [0.922, 1.688, 11.255], [8.873, 7.211, 5.562], [7.969, 4.474, 8.556], [9.904, 9.843, 5.55], [2.728, 4.519, 6.763], [9.843, 5.22, 12.289], [0.227, 0.651, 6.091], [0.451, 7.987, 6.931], [4.494, 1.259, 5.627], [7.817, 3.411, 12.221], [9.18, 9.76, 10.157], [8.482, 4.586, 10.049], [2.731, 8.362, 9.587], [1.19, 1.773, 9.681], [6.058, 8.185, 11.929], [8.563, 2.838, 6.168], [2.545, 1.911, 11.653], [8.208, 5.837, 6.138], [7.354, 1.865, 10.098], [2.876, 1.287, 7.715], [4.853, 2.108, 12.683], [8.455, 3.114, 7.782], [5.592, 3.574, 6.034], [1.925, 5.798, 12.627], [9.53, 8.482, 6.377], [0.432, 0.506, 7.706], [6.58, 5.996, 6.091], [1.726, 0.815, 5.428], [1.791, 7.688, 10.754], [4.114, 5.325, 7.025], [0.811, 6.047, 8.717], [7.326, 1.817, 5.752], [6.641, 7.046, 10.94], [4.71, 10.234, 12.662], [4.09, 2.29, 11.252], [4.586, 8.815, 11.909], [1.43, 6.865, 7.465], [8.324, 2.081, 11.411], [1.761, 5.754, 6.314], [8.405, 4.826, 11.653], [1.159, 4.259, 10.656], [8.563, 4.352, 5.482], [3.508, 7.926, 12.735], [5.712, 1.647, 7.866], [4.142, 8.718, 10.326], [5.797, 2.002, 6.295], [9.262, 8.801, 12.744], [2.737, 7.598, 8.096], [9.898, 2.016, 5.787], [7.408, 2.902, 21.388], [8.882, 9.901, 22.772], [3.003, 6.297, 17.433], [8.884, 2.902, 22.773], [1.045, 8.151, 21.669], [6.051, 8.203, 19.56], [-0.322, 4.65, 23.14], [2.158, 6.401, 21.385], [6.112, 1.078, 19.469], [4.879, 6.403, 21.191], [7.737, 1.153, 23.201], [2.486, 4.652, 23.199], [7.406, 6.405, 21.389], [6.321, 2.908, 17.6], [4.81, 2.788, 19.028], [2.051, 8.076, 17.716], [-0.323, 8.152, 23.143], [1.922, 2.929, 15.141], [4.878, 9.902, 21.192], [4.709, 9.854, 19.068], [4.054, 4.039, 15.594], [-0.587, 6.433, 19.097], [-0.368, 2.901, 21.185], [4.926, 1.151, 23.148], [2.16, 2.902, 21.384], [7.738, 8.154, 23.201], [3.632, 2.9, 22.775], [3.53, 1.096, 19.379], [6.295, 1.153, 21.676], [2.485, 1.152, 23.198], [3.564, 4.379, 18.795], [8.542, 9.765, 17.545], [6.297, 4.652, 21.675], [9.614, 7.266, 14.564], [4.48, 6.244, 18.995], [-0.579, 9.896, 19.054], [-0.371, 9.9, 21.186], [6.021, 4.651, 19.501], [-0.37, 6.402, 21.186], [7.738, 4.654, 23.2], [7.292, 8.176, 17.978], [6.293, 8.153, 21.678], [1.047, 4.65, 21.669], [0.789, 1.171, 19.573], [2.51, 4.382, 16.855], [2.083, 1.097, 17.931], [8.658, 4.36, 16.055], [3.629, 9.901, 22.776], [0.785, 8.094, 19.536], [2.508, 0.612, 15.674], [3.544, 8.09, 19.172], [7.196, 4.764, 17.702], [1.046, 1.152, 21.669], [8.882, 6.402, 22.772], [8.725, 8.103, 19.404], [4.927, 4.651, 23.145], [0.321, 6.975, 17.358], [3.63, 6.4, 22.775], [4.881, 2.901, 21.191], [7.388, 1.024, 17.678], [5.943, 6.42, 17.604], [8.417, 1.984, 16.247], [2.484, 8.152, 23.197], [3.395, 9.908, 17.431], [-0.323, 1.152, 23.14], [4.982, 1.035, 14.702], [10.032, 2.871, 14.788], [8.866, 1.365, 18.97], [-0.304, 3.011, 19.127], [2.157, 9.902, 21.385], [7.406, 9.903, 21.388], [4.925, 8.152, 23.15], [2.835, 9.861, 16.081], [5.446, 6.016, 10.496], [0.88, 5.174, 15.771], [0.862, 9.936, 17.704], [3.717, 2.257, 15.352], [2.422, 8.642, 15.762], [0.808, 3.066, 14.396], [0.464, 0.23, 11.87], [1.089, 2.91, 17.666], [4.408, 5.133, 10.396], [10.095, 8.03, 13.524], [8.441, 6.51, 17.348], [-0.608, 6.08, 15.929], [4.435, 3.812, 10.796], [4.892, 0.899, 13.345], [9.029, 3.048, 15.697], [8.765, 4.497, 18.904], [8.322, 0.662, 12.21], [6.067, 9.842, 17.531], [0.697, 4.784, 19.563], [0.924, 8.078, 13.255]]}, "run_times": ["melt and quench of 2 cells with the learned potential PET-MAD, 64 runs (165 atoms): 2,406 to 5,073 s each on 4 vCPUs (AMD EPYC, Intel Xeon).", "r²SCAN relaxation, 128 runs (165 atoms): 118 to 1,093 s each on 16 vCPUs (AMD EPYC, Intel Xeon).", "HSE06 single point, 4 runs (165 atoms): 463 to 652 s each on 16 vCPUs (AMD EPYC, Intel Xeon)."]}